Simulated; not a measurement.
{"formula": "KSrVO4", "space_group": "P2_12_12_1", "property": "band gap", "method": {"name": "HSE06, without phonons or spin–orbit coupling, but for the values that name the coupling", "program": "dft"}, "notes": ["HSE06's band edges were sought on its k-mesh, at points where the ground state's bands lie at or near their edges, and where its own levels pointed to a narrower gap. So a place that symmetry doesn't fix is usually taken from those bands, and is only rough.", "Coordinates of k are in the reciprocal axes of the conventional cell."], "values": {"band_gap_eV": 5.5, "gap_type": "indirect, but nearly direct", "valence_top_at": "Γ", "conduction_bottom_at": "near k = (0, 0.33, 0)", "least_direct_gap_eV": 5.52, "least_direct_gap_at": "near k = (0, 0.17, 0)", "band_gap_with_spin_orbit_eV": 5.5}, "structure": {"cell": {"a": 5.829, "b": 7.445, "c": 9.942}, "sites": [["K", "4a", 0.0165, 0.0926, 0.4224], ["Sr", "4a", 0.0208, 0.2505, 0.8013], ["V", "4a", 0.0157, 0.5253, 0.4161], ["O", "4a", 0.0066, 0.4299, 0.5732], ["O", "4a", 0.0684, 0.7477, 0.4367], ["O", "4a", 0.2362, 0.9843, 0.1687], ["O", "4a", 0.2439, 0.443, 0.3276]], "relaxed_in": "r²SCAN", "starting_structure": "a measured one from the Crystallography Open Database"}, "ground_state": {"method": "r²SCAN", "program": "dft", "energy_above_hull_meV_per_atom": 0, "band_gap_eV": 4.27, "magnetic_order": "none"}, "notes_on_the_results": {"notes": ["At their nearest, the two edges' k-points lie 0.28 Å⁻¹ apart.", "Spin–orbit coupling doesn't change the gap in r²SCAN on this structure, and so is taken not to change HSE06's."], "on_the_method": {"known_error": "In our tests on 35 oxides of early transition metals to which it gave over 4 eV, HSE06's gap was always wider than the measured one, mostly an edge of absorption, by 1.0 eV on average."}}, "run_times": {"this_property": ["HSE06 single point with band energies (28 atoms, 18 k-points, bands at 9 k-points): 44 s on 16 vCPUs (AMD EPYC).", "r²SCAN+SOC single point with band energies (28 atoms, 24 k-points, with a search for the band edges over many further k-points): 3.2 min on 16 vCPUs (AMD EPYC).", "Together these used 62 vCPU-minutes.", "Of these, the runs added for a study of the band edges with spin–orbit coupling (methods run: r²SCAN+SOC) used 51 vCPU-minutes.", "A calculation may also rest on runs that weren't added for it."]}}